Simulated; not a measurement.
{"material": "amorphous SiO₂/largely crystalline HfO₂ with an oxide layer of 50% Gd and 50% Sc, at 3.6×10¹⁴ cations/cm²", "family": "thinner and thicker dipole layers between amorphous silica and largely crystalline hafnia", "design": {"dopant": "Gd", "codopant": "Sc", "share": 50, "cations": 4}, "added_cations_1e14_per_cm2": {"Gd": 1.81, "Sc": 1.81}, "method": "Learned potentials made this structure. NEP89 quenched the two films, and PET-MAD relaxed them, and then, with every mass set to 25 u, melted the middle of the stack at 5000 K, held it at 3200 K for 4.5 ps, cooled it to 1400 K in 9 ps and then to 100 K, and relaxed it. r²SCAN in VASP at 420 eV (PAW, Γ point, dipole correction) then relaxed it for up to 12 steps, towards 0.12 eV/Å. Atoms tagged 0 stayed where the potentials put them, and those tagged 2 moved as one body. A threshold shift is the vacuum step of a blank, which is the same stack with a layer of HfO₂, less this stack's. The learned potential is poor for open 4f shells, so it melted Y in place of Gd, and only the DFT relaxation tells the two apart. There Gd is trivalent, with its 4f electrons held in the core, so their levels are left out of the gap. Our DFT code has no PAW file of Eu, Gd or Yb with 4f in the core, so VASP calculated these cells. The undoped ones are our DFT code's. The blank's layer has as many cations as this one. What HSE06 adds to the blank is taken from a blank with eight. No cell was tested for whether bonds still join the silica to the hafnia.", "check_against_measurements": "At this dose the method failed its check. With La, Al and Y, mean shifts from the blank were 0.165 V off, where predicting no shift gives 0.166, though the three came out in the measured order. From the stack with no layer, which wasn't the check's zero, they were 0.05 V off. The measured values were interpolated or scaled from other doses, and the other elements and quantities are unchecked at this one. Measured with Gd alone, in other stacks: about −0.35 V from a cap of unknown dose, though +0.11 V without the gate's silicon overlayer (Caraveo-Frescas et al., Applied Physics Letters, 2012). Measured with Sc alone, in other stacks: −0.05 V for a whole film of its oxide, with fixed charge taken out (Adachi et al., ECS Transactions 11(4), 157, 2007).", "limits": "There is no silicon channel, gate metal or fixed charge, and the layer was put at the interface by hand. The potentials have no explicit long-range electrostatics. PET-MAD's energies favour large dipoles more than r²SCAN's do, so it probably exaggerates differences between layers. The slab's free faces can set its gap. The melt's height is fixed by an assumed volume for each oxide, which the added thickness mostly repeats.", "note": "This is one small glass. Its step scatters from glass to glass by 0.6 to 1.2 V, depending on the layer, so only the mean of many is a prediction. A state's shares are of its weight inside VASP's PAW spheres, and another division would give other shares.", "zero_of_the_shifts": "The blank only adds HfO₂ to HfO₂, which should shift nothing, yet its vacuum step lies 0.21 ± 0.05 V from that of the stack with no layer, for an unknown cause. So the zero of these shifts is unsure by about that much, and those from the blank were mostly more negative than the measured ones. This layer's mean shift is negative from the blank and positive from the stack with no layer, so the calculation doesn't show which way it moves a threshold.", "threshold_shift_of_all_cells_V": {"mean": -0.132, "standard_error": 0.083, "cells": 128, "mean_from_the_stack_with_no_layer": 0.081}, "r2SCAN": {"vacuum_step_hafnia_less_silica_eV": -1.444, "slab_gap_eV": 3.978, "highest_filled_state_shares": {"O": 0.91, "Si": 0.01, "Hf": 0.07, "Gd": 0.01, "Sc": 0.0}, "lowest_empty_state_shares": {"O": 0.15, "Si": 0.0, "Hf": 0.85, "Gd": 0.0, "Sc": 0.0}, "threshold_shift_V": 0.485, "largest_force_left_eV_per_angstrom": 0.226, "dopants": {"Gd": {"effective_coordination_number": 5.09, "oxygen_bond_angstrom": 2.297, "share_of_its_oxygens_on_Si": 0.58, "share_of_its_oxygens_on_Hf": 0.58}, "Sc": {"effective_coordination_number": 3.89, "oxygen_bond_angstrom": 1.986, "share_of_its_oxygens_on_Si": 0.62, "share_of_its_oxygens_on_Hf": 0.38}}, "Si_O_Si_bridges": 42, "oxygens_on_one_Si": 12, "O_O_bonds": 0}, "structure_from_the_learned_potentials": {"cell_angstrom": [10.5, 10.5, 28.0], "elements": "O O O Si O O Si Si O O O O O O Si O O Si Si O O O Si O O Si Si Si Si O O O Si Si O O O O O O O O O Si O Si O O O O O O Si Si Si O Si O Si O Si O O Si O Si Si O O O O O O O Hf O O O Hf O O O Hf O O O O Hf Hf Hf O Hf Hf Hf O Hf Hf O Hf O Hf Hf O O O Hf Hf O O O O O Hf O O O Hf O O O Hf Hf O Hf O Hf Hf O O O O O O O O O Hf O O O O O O O O O Gd Sc Sc O O Gd O O", "tags": "0010101110110011100001100000111101010111100011001100110001111111000011002121222112111212221121211121112122122111121222122221211111122211222212121111111111", "positions_angstrom": [[1.993, 1.491, 8.943], [4.124, 2.274, 7.546], [6.928, 8.205, 12.206], [9.264, 4.665, 6.022], [8.695, 9.255, 10.263], [5.684, 2.677, 5.515], [4.81, 8.975, 9.294], [2.903, 5.248, 9.941], [7.99, 1.162, 10.219], [8.797, 4.752, 7.576], [5.834, 10.303, 13.226], [1.369, 5.708, 9.577], [2.145, 7.383, 8.006], [10.11, 0.345, 8.698], [5.656, 6.076, 9.291], [1.224, 10.02, 13.669], [3.118, 3.619, 9.9], [0.971, 0.713, 7.936], [4.201, 2.12, 5.94], [4.209, 0.537, 5.578], [8.827, 8.846, 6.031], [3.026, 7.322, 14.959], [8.625, 0.025, 9.286], [0.707, 1.694, 6.653], [6.186, 9.282, 6.011], [2.077, 8.446, 6.774], [9.853, 7.606, 6.341], [4.667, 9.713, 6.399], [2.567, 5.916, 15.608], [4.295, 8.409, 12.527], [8.645, 6.743, 10.912], [6.612, 4.918, 8.717], [0.854, 7.152, 8.971], [7.246, 6.666, 11.759], [7.365, 2.613, 7.645], [4.123, 5.7, 8.967], [4.688, 10.034, 7.988], [5.703, 7.669, 8.821], [9.097, 4.99, 14.942], [0.472, 8.035, 10.252], [4.642, 6.908, 17.223], [10.065, 7.369, 7.968], [2.804, 2.816, 5.367], [7.881, 3.848, 8.563], [3.444, 8.414, 10.122], [8.537, 2.401, 11.166], [1.689, 9.894, 7.378], [1.978, 3.761, 7.644], [9.787, 8.417, 12.543], [3.219, 6.057, 11.345], [3.549, 8.567, 6.098], [7.71, 10.076, 8.035], [6.952, 10.432, 14.466], [0.647, 8.515, 13.441], [2.926, 2.761, 8.513], [8.186, 3.61, 5.349], [1.425, 3.113, 6.259], [5.55, 9.745, 10.54], [9.52, 8.11, 10.967], [7.534, 2.944, 12.3], [5.677, 9.206, 12.067], [6.018, 6.114, 10.889], [1.317, 5.109, 14.979], [3.149, 7.665, 11.589], [9.304, 6.249, 5.605], [7.235, 2.443, 6.023], [7.643, 9.903, 6.424], [7.726, 0.898, 5.732], [8.62, 3.544, 9.948], [1.831, 7.853, 12.523], [0.268, 4.088, 5.688], [0.856, 7.983, 5.79], [8.329, 4.855, 22.599], [1.787, 8.366, 18.72], [1.785, 3.102, 22.223], [0.28, 1.816, 15.247], [8.327, 1.356, 22.594], [0.314, 10.104, 20.838], [9.7, 8.353, 21.124], [4.236, 1.245, 18.957], [7.135, 8.288, 18.744], [0.312, 3.105, 20.836], [5.89, 8.502, 17.206], [6.894, 5.11, 18.625], [9.434, 4.893, 18.973], [3.036, 10.11, 20.64], [4.314, 8.505, 19.004], [1.786, 10.103, 22.225], [1.786, 6.602, 22.219], [7.036, 6.603, 22.227], [4.388, 9.915, 16.7], [2.883, 2.907, 18.36], [4.452, 8.355, 21.121], [2.955, 10.076, 18.376], [3.08, 8.355, 22.591], [8.404, 10.006, 18.584], [8.243, 6.592, 18.48], [9.63, 8.302, 18.947], [7.032, 3.103, 22.224], [9.78, 10.093, 17.086], [8.04, 3.37, 18.581], [10.459, 4.819, 16.395], [0.637, 1.354, 22.651], [9.628, 6.688, 16.909], [3.08, 4.853, 22.589], [9.7, 1.353, 21.124], [0.08, 1.639, 17.154], [5.889, 8.357, 22.651], [5.562, 3.102, 20.833], [8.463, 0.119, 13.996], [9.161, 1.438, 18.924], [9.161, 3.166, 16.943], [5.383, 1.38, 16.957], [3.038, 6.605, 20.635], [6.276, 4.337, 15.263], [5.564, 6.605, 20.837], [4.447, 1.353, 21.124], [0.639, 4.856, 22.649], [1.75, 6.407, 17.073], [8.288, 10.104, 20.64], [7.035, 10.104, 22.223], [9.698, 4.854, 21.124], [8.33, 8.353, 22.597], [5.57, 5.013, 16.897], [0.639, 8.351, 22.65], [3.162, 6.767, 18.554], [0.455, 8.348, 17.174], [3.642, 2.262, 16.685], [7.041, 6.731, 16.648], [1.145, 3.485, 17.526], [6.263, 2.991, 17.683], [8.286, 6.604, 20.641], [0.314, 6.603, 20.829], [5.888, 4.853, 22.648], [6.711, 0.008, 17.75], [3.727, 4.913, 16.035], [4.451, 4.853, 21.119], [5.886, 1.353, 22.65], [3.033, 3.099, 20.636], [3.078, 1.355, 22.599], [3.876, 4.792, 18.84], [8.284, 3.107, 20.639], [1.634, 1.156, 18.469], [5.566, 10.104, 20.831], [1.882, 9.657, 16.558], [6.822, 9.001, 15.333], [8.41, 7.114, 14.899], [7.612, 4.049, 13.943], [10.197, 0.972, 13.604], [6.341, 1.203, 15.24], [7.467, 5.946, 13.167], [3.176, 9.387, 14.844], [9.91, 1.965, 11.905], [0.121, 7.964, 14.888]]}, "structure_after_r2SCAN": {"cell_angstrom": [10.5, 10.5, 28.0], "elements": "O O O Si O O Si Si O O O O O O Si O O Si Si O O O Si O O Si Si Si Si O O O Si Si O O O O O O O O O Si O Si O O O O O O Si Si Si O Si O Si O Si O O Si O Si Si O O O O O O O Hf O O O Hf O O O Hf O O O O Hf Hf Hf O Hf Hf Hf O Hf Hf O Hf O Hf Hf O O O Hf Hf O O O O O Hf O O O Hf O O O Hf Hf O Hf O Hf Hf O O O O O O O O O Hf O O O O O O O O O Gd Sc Sc O O Gd O O", "tags": "0010101110110011100001100000111101010111100011001100110001111111000011002121222112111212221121211121112122122111121222122221211111122211222212121111111111", "positions_angstrom": [[1.993, 1.491, 8.943], [4.124, 2.274, 7.546], [7.052, 8.172, 12.239], [9.264, 4.665, 6.022], [8.723, 9.339, 10.335], [5.684, 2.677, 5.515], [4.904, 8.969, 9.247], [2.948, 5.259, 9.927], [8.001, 1.231, 10.171], [8.797, 4.752, 7.576], [6.017, 10.372, 13.12], [1.402, 5.732, 9.611], [2.145, 7.383, 8.006], [10.11, 0.345, 8.698], [5.686, 6.085, 9.233], [1.461, 10.138, 13.361], [3.148, 3.629, 9.889], [0.971, 0.713, 7.936], [4.201, 2.12, 5.94], [4.209, 0.537, 5.578], [8.827, 8.846, 6.031], [3.315, 7.589, 14.796], [8.625, 0.051, 9.284], [0.707, 1.694, 6.653], [6.186, 9.282, 6.011], [2.077, 8.446, 6.774], [9.853, 7.606, 6.341], [4.667, 9.713, 6.399], [2.898, 6.156, 15.42], [4.442, 8.469, 12.44], [8.72, 6.788, 10.835], [6.606, 4.896, 8.682], [0.854, 7.152, 8.971], [7.342, 6.639, 11.708], [7.365, 2.613, 7.645], [4.148, 5.708, 8.921], [4.688, 10.034, 7.988], [5.759, 7.66, 8.724], [9.442, 5.173, 14.79], [0.508, 8.118, 10.196], [4.991, 7.177, 17.01], [10.065, 7.369, 7.968], [2.804, 2.816, 5.367], [7.881, 3.848, 8.563], [3.552, 8.428, 10.066], [8.678, 2.429, 11.092], [1.689, 9.894, 7.378], [1.978, 3.761, 7.644], [9.93, 8.385, 12.532], [3.353, 6.064, 11.307], [3.549, 8.567, 6.098], [7.71, 10.076, 8.035], [7.257, 10.604, 14.249], [0.871, 8.624, 13.3], [2.926, 2.761, 8.513], [8.186, 3.61, 5.349], [1.425, 3.113, 6.259], [5.723, 9.705, 10.464], [9.577, 8.159, 10.948], [7.811, 2.918, 12.348], [5.85, 9.22, 12.003], [6.088, 6.17, 10.824], [1.64, 5.36, 14.802], [3.304, 7.677, 11.525], [9.304, 6.249, 5.605], [7.235, 2.443, 6.023], [7.643, 9.903, 6.424], [7.726, 0.898, 5.732], [8.657, 3.609, 9.929], [1.963, 7.855, 12.391], [0.268, 4.088, 5.688], [0.856, 7.983, 5.79], [8.745, 5.109, 22.335], [2.186, 8.624, 18.473], [2.201, 3.356, 21.959], [0.585, 1.945, 14.991], [8.743, 1.61, 22.331], [0.73, 10.358, 20.574], [10.116, 8.607, 20.86], [4.612, 1.493, 18.708], [7.538, 8.54, 18.499], [0.728, 3.359, 20.572], [6.24, 8.754, 17.015], [7.31, 5.324, 18.425], [9.857, 5.136, 18.693], [3.453, 10.364, 20.376], [4.711, 8.773, 18.764], [2.202, 10.357, 21.961], [2.202, 6.856, 21.955], [7.453, 6.857, 21.963], [4.749, 10.192, 16.486], [3.256, 3.144, 18.116], [4.868, 8.609, 20.858], [3.337, 10.334, 18.139], [3.496, 8.609, 22.327], [8.774, 10.257, 18.338], [8.609, 6.832, 18.242], [10.018, 8.558, 18.712], [7.449, 3.357, 21.96], [10.132, 10.331, 16.851], [8.456, 3.588, 18.344], [10.809, 5.056, 16.237], [1.053, 1.608, 22.387], [9.97, 6.931, 16.7], [3.496, 5.107, 22.326], [10.116, 1.607, 20.86], [0.467, 1.85, 16.905], [6.305, 8.611, 22.388], [5.978, 3.356, 20.57], [8.738, 0.23, 13.676], [9.58, 1.673, 18.686], [9.544, 3.357, 16.694], [5.782, 1.642, 16.739], [3.454, 6.859, 20.372], [6.619, 4.401, 15.266], [5.98, 6.859, 20.573], [4.863, 1.607, 20.86], [1.055, 5.11, 22.385], [2.091, 6.619, 16.903], [8.704, 10.358, 20.376], [7.451, 10.358, 21.96], [10.114, 5.108, 20.86], [8.746, 8.607, 22.333], [5.896, 5.261, 16.791], [1.055, 8.605, 22.386], [3.524, 7.04, 18.316], [0.802, 8.599, 16.958], [4.06, 2.556, 16.46], [7.356, 6.942, 16.468], [1.531, 3.691, 17.258], [6.659, 3.159, 17.605], [8.702, 6.858, 20.377], [0.73, 6.857, 20.566], [6.304, 5.107, 22.384], [7.073, 0.256, 17.538], [4.093, 5.192, 15.84], [4.867, 5.107, 20.856], [6.302, 1.607, 22.386], [3.449, 3.353, 20.372], [3.495, 1.609, 22.335], [4.303, 5.048, 18.587], [8.7, 3.361, 20.376], [2.032, 1.411, 18.223], [5.982, 10.358, 20.567], [2.214, 9.947, 16.354], [7.162, 9.224, 15.179], [8.708, 7.274, 14.671], [7.954, 4.066, 13.964], [10.49, 1.11, 13.339], [6.739, 1.422, 15.013], [7.627, 5.894, 13.08], [3.48, 9.671, 14.614], [10.148, 2.01, 11.609], [0.443, 8.198, 14.801]]}, "run_times": ["melt and quench of 2 cells with the learned potential PET-MAD, 64 runs (154 atoms): 2,725 to 5,747 s each on 4 vCPUs (AMD EPYC, Intel Xeon).", "r²SCAN relaxation in VASP, 128 runs (154 atoms): 889 to 4,118 s each on 16 vCPUs (AMD EPYC, Intel Xeon).", "HSE06 single point in VASP, 4 runs (154 atoms): 1,072 to 1,148 s each on 16 vCPUs (AMD EPYC, Intel Xeon)."]}